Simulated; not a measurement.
{"material": "amorphous C₆₃Si₃₇ at 2.143 g/cm³", "family": "covalent amorphous films", "design": {"base": "C", "second": "Si", "second_percent": 37, "third": null, "third_percent": 0, "fourth": null, "fourth_percent": 0, "packing": 79}, "nominal_atomic_percent": {"C": 63.0, "Si": 37.0}, "method": "One cell of this glass, which learned potentials quenched from the melt and DFT then relaxed. One cell's values scatter about the glass's. Springs hindered gas molecules from forming while it was hot, and where there is Si they also hinder any O from bonding to C or H. The density is an input. So fast a quench leaves far more dangling bonds than a real film has, and the composition may really crystallise or unmix. VASP then calculated the cells in r²SCAN+rVV10 at one k-point, without spin. A cell counts as relaxed if no force is over 0.15 eV/Å. A learned potential proposes how the ions follow a strain or a field, and directions in which it slides are pinned. That can leave one cell's modulus a fifth too high. The moduli are Voigt's averages, an upper bound. Neighbours are counted within 0.4 Å of the sum of their covalent radii but not across four-membered rings, and their means are over the atoms other than hydrogen. The mean bond length averages each kind of bond's median, and leaves out bonds to hydrogen. The formation energy is from the elements' crystals and molecules, whose runs had their own cutoff and k-meshes, with no correction. The electrons' responses are plain r²SCAN's. The spectrum is of independent electrons on a finer mesh, with the empty bands raised by HSE06's shift. The index is at 633 nm, from ε∞ in a finite field, with that spectrum's dispersion. A defect's absorption can pull a cell's index below √ε∞.", "check_against_measurements": {"summary": "Against measurements on deposited films, at their measured densities, this method's mean error, and its root-mean-square error in a change, were: Young's modulus 15% high and 31% (9 cases, and 4 with no value); index 31% high and 76% (10 cases, and 7 with no value); dielectric constant κ 4% low and 23% (13 cases, and 1 with no value). Over amorphous materials of all sorts, they were 1% high and 2% for 50 bond lengths, and 1% high and 13% for 53 coordination numbers. The index did no better than predicting no change. No formation energy or thermal conductivity was compared.", "properties": {"Young's modulus": {"bar": "missed, with an error in a change of 31%, against a bar of 22% and 143% for predicting no change", "least_change_taken_as_resolved": "37%"}, "dielectric constant κ": {"bar": "missed, with an error in a change of 23%, against a bar of 15% and 40% for predicting no change", "least_change_taken_as_resolved": "27%"}, "mean bond length": {"bar": "missed, with an error in a change of 2.7% among films, against a bar of 2% and 22% for predicting no change", "least_change_taken_as_resolved": "4%"}, "mean coordination number": {"bar": "missed, with an error in a change of 13% (15% among films), against a bar of 10% and 69% for predicting no change", "least_change_taken_as_resolved": "17%"}}, "failed": {"refractive index": "an error in a change of 76%, against a bar of 3.5% and 18% for predicting no change"}}, "atoms_in_the_cell": {"C": 63, "Si": 37}, "density_g_per_cm3": 2.143, "youngs_modulus_gpa": 170.357, "mean_coordination": 3.5, "mean_bond_length_angstrom": 1.828, "formation_energy_ev_per_atom": 0.511, "pressure_gpa": -5.815, "bulk_modulus_gpa": 96.795, "shear_modulus_gpa": 70.59, "hse06_gap_between_levels_at_gamma_ev": 0.093, "failures": ["It gave no response to a field. Its ε∞ was very uneven or far too large, as a level in the gap can make it, and is left out."], "structure_from_the_learned_potential": {"cubic_cell_side_angstrom": 11.164, "positions_angstrom": {"C": [[9.841, 8.101, 8.381], [10.654, 1.005, 4.409], [3.557, 2.56, 10.173], [2.716, 6.563, 6.229], [10.959, 3.929, 3.145], [3.251, 3.79, 4.734], [4.479, 10.432, 7.684], [0.528, 5.176, 0.658], [7.009, 0.225, 9.868], [10.138, 6.5, 5.673], [10.436, 0.221, 2.002], [0.528, 3.233, 2.136], [10.999, 5.909, 7.841], [4.744, 2.227, 9.545], [6.576, 3.772, 7.838], [1.8, 3.711, 7.637], [10.312, 9.394, 5.599], [1.08, 1.107, 4.008], [5.221, 6.878, 6.458], [9.888, 8.998, 10.698], [1.417, 7.138, 6.038], [3.735, 0.753, 5.153], [1.611, 0.652, 8.432], [10.083, 0.023, 3.303], [9.44, 7.807, 2.617], [6.391, 7.562, 6.058], [10.767, 2.63, 8.969], [7.458, 2.913, 8.484], [8.049, 4.989, 3.862], [10.952, 5.94, 1.664], [6.576, 7.485, 3.628], [3.275, 9.763, 10.432], [0.236, 6.48, 6.407], [3.853, 7.364, 6.329], [6.43, 5.513, 1.209], [6.87, 9.216, 0.927], [6.132, 8.102, 0.37], [6.742, 5.12, 7.324], [10.688, 5.282, 2.904], [3.441, 2.439, 2.3], [6.537, 4.28, 0.716], [5.154, 3.492, 7.676], [4.522, 2.19, 7.993], [7.861, 5.878, 7.104], [8.35, 3.707, 4.231], [6.655, 6.888, 0.926], [8.913, 0.577, 7.308], [10.581, 6.997, 8.802], [10.376, 7.712, 0.047], [0.945, 0.73, 6.939], [6.498, 8.257, 4.745], [7.659, 7.195, 6.544], [0.409, 5.565, 10.481], [5.455, 5.632, 7.03], [1.077, 3.898, 1.029], [5.956, 2.073, 3.49], [10.334, 7.244, 1.423], [10.02, 3.339, 6.414], [1.517, 1.148, 0.366], [10.86, 6.765, 10.194], [9.506, 9.132, 9.333], [4.501, 4.605, 7.209], [6.679, 3.003, 0.432]], "Si": [[9.527, 6.292, 3.88], [10.416, 0.076, 6.201], [4.297, 0.797, 1.809], [6.004, 10.05, 8.803], [0.702, 1.356, 2.097], [6.596, 2.059, 9.882], [7.425, 10.88, 0.472], [0.31, 1.111, 9.984], [7.046, 10.077, 4.51], [9.41, 9.534, 3.853], [6.457, 1.619, 1.67], [4.87, 0.801, 6.744], [1.073, 8.948, 5.543], [4.592, 3.627, 3.473], [9.571, 5.16, 6.819], [9.366, 8.033, 6.543], [10.049, 2.96, 4.536], [2.933, 10.511, 8.788], [2.919, 4.64, 6.339], [2.639, 2.242, 4.084], [5.104, 0.366, 3.891], [0.556, 4.508, 8.879], [9.847, 10.77, 0.31], [3.359, 9.019, 7.037], [7.265, 2.338, 4.664], [4.846, 8.607, 10.19], [1.985, 0.075, 5.335], [2.729, 8.042, 9.341], [7.317, 0.591, 6.192], [9.155, 2.404, 7.94], [8.301, 10.542, 8.68], [0.4, 2.582, 7.22], [2.727, 2.343, 8.519], [6.353, 5.557, 3.253], [2.776, 10.969, 0.472], [7.586, 7.99, 2.107], [2.57, 2.728, 0.61]]}}, "structure_relaxed_by_dft": {"cubic_cell_side_angstrom": 11.164, "positions_angstrom": {"C": [[9.82, 8.091, 8.374], [10.626, 1.017, 4.393], [3.548, 2.592, 10.178], [2.724, 6.54, 6.281], [10.963, 3.945, 3.139], [3.228, 3.841, 4.701], [4.472, 10.417, 7.664], [0.496, 5.177, 0.644], [7.008, 0.209, 9.862], [10.13, 6.529, 5.679], [10.428, 0.238, 1.982], [0.515, 3.243, 2.118], [11.0, 5.893, 7.838], [4.721, 2.196, 9.565], [6.578, 3.729, 7.807], [1.8, 3.714, 7.626], [10.301, 9.399, 5.614], [1.07, 1.132, 4.004], [5.224, 6.855, 6.489], [9.887, 9.003, 10.69], [1.421, 7.122, 6.058], [3.708, 0.76, 5.136], [1.585, 0.632, 8.436], [10.089, 0.022, 3.288], [9.441, 7.822, 2.651], [6.38, 7.579, 6.106], [10.775, 2.636, 8.954], [7.455, 2.873, 8.469], [8.056, 5.044, 3.879], [10.938, 5.945, 1.657], [6.521, 7.488, 3.667], [3.293, 9.739, 10.436], [0.25, 6.476, 6.417], [3.856, 7.333, 6.374], [6.524, 5.529, 1.171], [6.926, 9.211, 0.932], [6.151, 8.126, 0.372], [6.752, 5.08, 7.289], [10.704, 5.3, 2.912], [3.445, 2.45, 2.302], [6.55, 4.292, 0.676], [5.142, 3.472, 7.677], [4.51, 2.173, 7.986], [7.862, 5.859, 7.089], [8.344, 3.735, 4.235], [6.663, 6.907, 0.965], [8.902, 0.582, 7.298], [10.556, 6.989, 8.791], [10.36, 7.714, 0.041], [0.942, 0.711, 6.927], [6.49, 8.269, 4.797], [7.652, 7.189, 6.56], [0.373, 5.555, 10.468], [5.465, 5.597, 7.024], [1.056, 3.904, 1.015], [5.936, 2.083, 3.494], [10.332, 7.247, 1.415], [10.039, 3.335, 6.398], [1.536, 1.143, 0.352], [10.834, 6.758, 10.183], [9.494, 9.129, 9.329], [4.499, 4.584, 7.221], [6.714, 3.007, 0.411]], "Si": [[9.543, 6.306, 3.897], [10.399, 0.071, 6.19], [4.319, 0.811, 1.798], [5.997, 10.053, 8.798], [0.713, 1.376, 2.107], [6.581, 2.038, 9.878], [7.469, 10.898, 0.461], [0.315, 1.11, 9.97], [7.073, 10.059, 4.49], [9.448, 9.509, 3.843], [6.5, 1.623, 1.671], [4.831, 0.796, 6.726], [1.129, 8.967, 5.604], [4.581, 3.642, 3.452], [9.578, 5.161, 6.807], [9.354, 8.029, 6.542], [10.042, 2.973, 4.526], [2.929, 10.507, 8.789], [2.924, 4.626, 6.341], [2.655, 2.252, 4.101], [5.09, 0.355, 3.881], [0.532, 4.491, 8.873], [9.86, 10.776, 0.29], [3.343, 8.971, 7.085], [7.241, 2.384, 4.671], [4.874, 8.592, 10.186], [1.955, 0.055, 5.292], [2.723, 8.035, 9.428], [7.329, 0.599, 6.155], [9.165, 2.401, 7.933], [8.301, 10.544, 8.677], [0.409, 2.576, 7.2], [2.719, 2.345, 8.516], [6.36, 5.569, 3.287], [2.815, 10.984, 0.452], [7.57, 8.014, 2.18], [2.569, 2.75, 0.626]]}}, "run_times": ["melt and quenches on learned NEPs in LAMMPS, and an anneal on PET-MAD-S 1.6, 6 runs (100 atoms): 3,396 to 5,727 s each on 4 vCPUs (AMD EPYC, Intel Xeon).", "r²SCAN+rVV10 relaxation in VASP, 6 runs (100 atoms): 407 to 624 s each on 16 vCPUs (AMD EPYC, Intel Xeon).", "r²SCAN response to a field in VASP, with no result, 3 runs: 56 to 87 s each on 16 vCPUs (AMD EPYC).", "r²SCAN+rVV10 elastic constants in VASP, 6 runs (100 atoms): 650 to 1,578 s each on 16 vCPUs (AMD EPYC).", "HSE06 levels in VASP, 4 runs (100 atoms): 55 to 149 s each on 16 vCPUs (AMD EPYC, Intel Xeon).", "r²SCAN optical spectrum in VASP, 4 runs (100 atoms): 337 to 617 s each on 16 vCPUs (AMD EPYC).", "r²SCAN response to a field in VASP (100 atoms): 3,141 s on 16 vCPUs (AMD EPYC).", "a step, with no result, 2 runs: 707 to 13,101 s each on 16 vCPUs (AMD EPYC)."]}